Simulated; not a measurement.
{"formula": "CoNi6Rh2", "space_group": "C2/m", "property": "magnetic moments under pressure", "method": {"name": "r²SCAN, from cells of slightly less and more volume with the shape and atoms relaxed, at 0 K", "program": "dft", "known_error": "In our tests of r²SCAN on three strongly magnetic metals, the net moment's fall with pressure was within 12% of the measured one in two of them, but three times too small in YFe₂, and in 29 crystals whose d ln m/d ln V was 1 or more, another meta-GGA found no magnetic order in half, and typically differed by a factor of two in the rest."}, "notes": ["The remaining notes are on the crystal's structure and ground state.", "r²SCAN puts the magnetic metals Cr, Fe and Co too low in energy beside many of their compounds, so one that has been made can seem unstable, most of all where that element is among its competing phases.", "r²SCAN can give a metal moments that are too large, or that the real one lacks, and can choose the wrong order."], "structure": {"cell": {"a": 8.084, "b": 3.557, "c": 7.587, "beta": 109.65}, "sites": [["Co", "2a", 0, 0, 0], ["Ni", "4i", 0.0049, 0, 0.6801], ["Ni", "4i", 0.3298, 0, 0.1057], ["Ni", "4i", 0.3418, 0, 0.7887], ["Rh", "4i", 0.3331, 0, 0.4391]], "relaxed_in": "r²SCAN", "starting_structure": "a calculated one from the Alexandria database"}, "values": {"log_moment_slope_with_log_volume": 1.13, "hydrostatic_bulk_modulus_GPa": 222}, "ground_state": {"method": "r²SCAN", "program": "dft", "energy_above_hull_meV_per_atom": 24, "magnetic_order": "ferromagnetic"}, "notes_on_the_results": {"notes": ["With 2% less and more volume (steps of 0.02 in ln V), and the shape and atoms relaxed, in the same magnetic order, the pressure changes by +4.65 and −4.21 GPa, which is a bulk modulus of 222 GPa. Each 1% of volume changes a by 0.32%, b by 0.37% and c by 0.32%, and the angles too.", "The integral of the spin density's size, which is 1.05 μB per atom, changes by −2.34% when squeezed and by +2.20% when stretched, so d ln m/d ln V is 1.13. The net moment changes by −0.169 and +0.158 μB per formula unit."]}, "run_times": {"this_property": ["r²SCAN relaxation in a fixed cell, 9 runs (9 atoms, 864 k-points, spin-polarised): from 23 s to 98 s (both of those: 3 steps) on 16 vCPUs, summing to 8.7 min."]}}